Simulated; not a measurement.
{"formula": "CaIr2GaGe", "space_group": "P4/nmm", "property": "electric field gradients and quadrupole couplings", "method": {"name": "r²SCAN", "program": "dft", "known_error": "These runs use's own PAW data, which differ from the ground state's."}, "notes": ["The gradients are for atoms at rest. Vzz is the tensor's principal value of largest size. A coupling is the size of eQVzz/h, for the isotope's tabulated quadrupole moment Q (Stone, IAEA, INDC(NDS)-0833, 2021). A site's number counts its element's sites in the structure's order.", "Spin–orbit coupling is left out, which can move the gradients at and beside Ir. In our tests it moved some heavy elements' by next to nothing, and Bi's in Bi₂Se₃ by over half."], "caution": "Some of these results are doubtful; see the notes after them.", "structure": {"origin_choice": 2, "cell": {"a": 4.162, "c": 10.345}, "sites": [["Ca", "2c", 0.25, 0.25, 0.2482], ["Ir", "2a", 0.75, 0.25, 0], ["Ir", "2c", 0.25, 0.25, 0.6369], ["Ga", "2b", 0.75, 0.25, 0.5], ["Ge", "2c", 0.25, 0.25, 0.8724]], "relaxed_in": "r²SCAN", "starting_structure": "a calculated one from the Open Quantum Materials Database"}, "values": {"sites": {"Ca": {"Vzz_1e21_V_per_m2": 0.92, "asymmetry": 0.0, "isotope": "43Ca", "quadrupole_coupling_size_MHz": 0.912, "highest_NQR_line_MHz": 0.196}, "Ir1": {"Vzz_1e21_V_per_m2": 19.0, "asymmetry": 0.0, "Vzz_axis": "along c", "isotope": "191Ir", "quadrupole_coupling_size_MHz": 374, "highest_NQR_line_MHz": 187}, "Ir2": {"Vzz_1e21_V_per_m2": -15.3, "asymmetry": 0.0, "Vzz_axis": "along c (towards a neighbouring Ge)", "isotope": "191Ir", "quadrupole_coupling_size_MHz": 303, "highest_NQR_line_MHz": 151}, "Ga": {"Vzz_1e21_V_per_m2": -1.41, "asymmetry": 0.0, "isotope": "69Ga", "quadrupole_coupling_size_MHz": 5.84, "highest_NQR_line_MHz": 2.92}, "Ge": {"Vzz_1e21_V_per_m2": -5.47, "asymmetry": 0.0, "isotope": "73Ge", "quadrupole_coupling_size_MHz": 25.9, "highest_NQR_line_MHz": 4.32}}}, "ground_state": {"method": "r²SCAN", "program": "dft", "energy_above_hull_meV_per_atom": 0, "magnetic_order": "none"}, "notes_on_the_results": {"notes": ["By Löwdin's projections in the DFT code, Ir1's d orbitals hold 8.13 electrons, and dxy + dx²−y² − (dxz + dyz)/2 − dz² is −0.22, with z along the axis of Vzz; Ir2's d orbitals hold 8.25 electrons, and dxy + dx²−y² − (dxz + dyz)/2 − dz² is +0.14, with z along the axis of Vzz. These counts move charge from anions to cations, so they compare only between sites with like neighbours, and to about 0.03 electron. A positive imbalance makes Vzz more positive, but uneven p orbitals, which aren't counted, often outweigh it.", "The gradient at Ir1 and Ir2 is less sure than the known error says.", "At Ca, Ga and Ge, a coarser mesh of k-points may change the gradient by up to a quarter, or by 0.04 × 10²¹ V/m² where it is small."]}, "run_times": {"this_property": ["r²SCAN single point with electric field gradients (10 atoms, 2,250 k-points): 67 s on 4 vCPUs (Intel Xeon).", "r²SCAN single point with electric field gradients on a coarser k-mesh as a check (10 atoms, 1,014 k-points): 70 s on 4 vCPUs (Intel Xeon).", "r²SCAN single point (10 atoms, 486 k-points): 13 s on 4 vCPUs (AMD EPYC).", "Together these used 10 vCPU-minutes."]}}